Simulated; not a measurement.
{"formula": "Pd4AuSe", "space_group": "C2/c", "property": "Bader charges", "method": {"name": "r²SCAN, with Bader's analysis of the density", "program": "our DFT code", "known_error": "In our tests on over 100 crystals, our DFT code's and VASP's mean charges of an element differed by 0.01 e in the median, and by about 0.3 e at most, in perchlorates, where our DFT code's match a calculation with all the electrons."}, "notes": ["Sites are numbered by element in the order of the structure's list, and are given only where an element's atoms differ by 0.05 e or more.", "A Bader charge is not an oxidation state: in a salt it's usually smaller, and in an alloy it also counts how the atoms share the space.", "Our own script averages the atoms' charges, and gives any maximum of the density on a bond between two like atoms of a non-metal or metalloid to those atoms.", "Electrons between the atoms, as in an electride, count as an atom's unless the density has a maximum there.", "The values leave out spin–orbit coupling."], "values": {"mean_charges_e": {"Pd": 0.05, "Au": -0.17, "Se": -0.04}, "charges_of_unlike_sites_e": {"Pd1": 0.02, "Pd2": 0.08}, "mean_basin_volumes_Å3": {"Pd": 16.2, "Au": 18.4, "Se": 16.6}}, "structure": {"cell": {"a": 14.102, "b": 5.287, "c": 5.43, "beta": 99.1}, "sites": [["Pd", "8f", 0.0824, 0.0936, 0.9323], ["Pd", "8f", 0.1672, 0.3621, 0.5777], ["Au", "4e", 0, 0.408, 0.25], ["Se", "4c", 0.25, 0.25, 0]], "relaxed_in": "r²SCAN", "starting_structure": "a calculated one from the Alexandria database"}, "ground_state": {"method": "r²SCAN", "program": "our DFT code", "energy_above_hull_meV_per_atom": 94, "magnetic_order": "none"}, "run_times": {"this_property": ["Our DFT code, r²SCAN single point with Bader charges (12 atoms, 480 k-points): 28 s on 16 vCPUs (Intel Xeon)."]}}